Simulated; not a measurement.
{"series": "Guests put into the same voids of amorphous W₂N", "what_changes": "the guest", "about": "These values are gathered from the members' own records, and the series may have further members that aren't given here. A pair of members is compared in the methods that have both. The methods disagree on it if two put it in opposite orders, each by more than any stated margin, and it's otherwise too close to tell if one is within that margin. Signs are counted likewise. A percentage is null where the mean size is within the margin. Agreement between methods doesn't show that they're right.", "quantities": [{"quantity": "the mean solution energy of an extra atom that was put into a void, against its element, in eV", "methods_and_checks": ["Plane-wave PAW DFT, on paths that a learned potential proposed, in cells of 100 to 120 atoms that learned potentials quenched. The other methods are single points on them, and PBEsol's and RPBE's are scaled to their own volumes. This missed its check. It rests on three loose measurements of Cu's activation energy, with a mark of 25% on average. The last probably includes the energy of solution, and our mean top over the element is 58% under it. We found no value that we could use for amorphous Ta–N, Ta–Si–N, Ti–Si–N, W–N or a carbide. In 32 scored cases in metallic glasses the same barrier was on average 53% off, and too low in all. So these single hops' barriers and rates shouldn't be taken for those of long-range diffusion. No solution energy was checked. Sites differ, so in nitrides and carbides a case's mean solution energy has a standard error of about 0.24 eV (34% of its typical size), and its mean barrier one of 0.23 eV (18%). In other hosts those are 0.16 eV (26%) and 0.18 eV (16%)."], "members": [{"member": "Li", "note": "Its record has doubts on 4 of 6 places.", "r²SCAN": -0.99, "PBEsol": -0.95, "RPBE": -0.81}, {"member": "Be", "note": "Its record has doubts on 2 of 6 places.", "r²SCAN": -0.42, "PBEsol": -0.57}, {"member": "B", "note": "Its record has doubts on 3 of 6 places.", "PBEsol": 0.12, "RPBE": 0.29}, {"member": "Na", "note": "Its record has doubts on 2 of 6 places.", "PBEsol": 0.6, "RPBE": 0.83}, {"member": "Mg"}, {"member": "Al", "note": "In 2 of 6 places it took a host atom's site. Its record has doubts on 4 of 6 places.", "PBEsol": -0.16, "RPBE": 0.15}, {"member": "Si", "note": "In 1 of 6 places it took a host atom's site. Its record has doubts on 2 of 6 places.", "r²SCAN": 0.22, "PBEsol": -0.18, "RPBE": 0.27}, {"member": "P", "note": "In 1 of 6 places it took a host atom's site. Its record has doubts on 3 of 6 places.", "r²SCAN": -0.78, "PBEsol": -1.0, "RPBE": -0.57}, {"member": "K", "note": "In 1 of 6 places it took a host atom's site. Its record has doubts on 1 of 6 places.", "r²SCAN": 1.42, "PBEsol": 1.49}, {"member": "Ti", "note": "In 1 of 6 places it took a host atom's site. Its record has doubts on 5 of 6 places.", "r²SCAN": -1.7, "PBEsol": -1.88, "RPBE": -1.41}, {"member": "V", "note": "Its record has doubts on 1 of 6 places.", "PBEsol": -0.94, "RPBE": -0.66}, {"member": "Cr"}, {"member": "Mn"}, {"member": "Fe"}, {"member": "Co"}, {"member": "Ni"}, {"member": "Cu", "note": "Its record has doubts on 2 of 6 places.", "PBEsol": 0.46, "RPBE": 0.77}, {"member": "Zn", "note": "In 1 of 6 places it took a host atom's site.", "r²SCAN": 0.32, "PBEsol": 0.25, "RPBE": 0.48}, {"member": "Ga", "note": "In 1 of 6 places it took a host atom's site. Its record has doubts on 1 of 6 places.", "PBEsol": 0.11, "RPBE": 0.48}, {"member": "Ge", "note": "Its record has doubts on 1 of 6 places.", "PBEsol": 0.36, "RPBE": 0.84}, {"member": "Y", "note": "In 1 of 6 places it took a host atom's site. Its record has doubts on 4 of 6 places.", "r²SCAN": -1.5, "PBEsol": -1.63, "RPBE": -1.12}, {"member": "Zr", "note": "Its record has doubts on 2 of 6 places.", "r²SCAN": -1.58, "PBEsol": -1.57, "RPBE": -1.16}, {"member": "Nb", "note": "In 2 of 6 places it took a host atom's site. Its record has doubts on 2 of 6 places.", "RPBE": -0.45}, {"member": "Mo"}, {"member": "Ru"}, {"member": "Rh", "note": "In 1 of 6 places it took a host atom's site. Its record has doubts on 3 of 6 places.", "r²SCAN": -0.17, "PBEsol": -0.33, "RPBE": -0.03}, {"member": "Pd", "note": "Its record has doubts on 3 of 6 places.", "PBEsol": -0.33, "RPBE": 0.04}, {"member": "Ag", "note": "Its record has doubts on 3 of 6 places.", "r²SCAN": 1.22, "PBEsol": 1.0, "RPBE": 1.28}, {"member": "In", "note": "In 1 of 6 places it took a host atom's site. Its record has doubts on 3 of 6 places.", "PBEsol": 0.89, "RPBE": 1.39}, {"member": "Sn", "note": "In 1 of 6 places it took a host atom's site. Its record has doubts on 4 of 6 places.", "RPBE": 1.24}, {"member": "Sb", "note": "Its record has doubts on 2 of 6 places.", "PBEsol": 0.13, "RPBE": 0.84}, {"member": "La", "note": "In 2 of 6 places it took a host atom's site. Its record has doubts on 2 of 6 places.", "PBEsol": -1.72, "RPBE": -1.21}, {"member": "Hf", "note": "In 1 of 6 places it took a host atom's site. Its record has doubts on 1 of 6 places.", "PBEsol": -1.55, "RPBE": -1.1}, {"member": "Ta", "note": "In 2 of 6 places it took a host atom's site. Its record has doubts on 4 of 6 places.", "PBEsol": -0.71, "RPBE": -0.32}, {"member": "W", "note": "In 1 of 6 places it took a host atom's site. Its record has doubts on 1 of 6 places.", "r²SCAN": 0.58, "PBEsol": 0.27, "RPBE": 0.61}, {"member": "Re", "note": "Its record has doubts on 2 of 6 places.", "PBEsol": 0.8, "RPBE": 1.03}, {"member": "Ir", "note": "Its record has doubts on 3 of 6 places.", "RPBE": -0.02}, {"member": "Pt", "note": "In 1 of 6 places it took a host atom's site. Its record has doubts on 2 of 6 places.", "PBEsol": -0.63}, {"member": "Au", "note": "In 2 of 6 places it took a host atom's site. Its record has doubts on 3 of 6 places.", "PBEsol": 0.02, "RPBE": 0.37}, {"member": "Bi", "note": "In 1 of 6 places it took a host atom's site. Its record has doubts on 2 of 6 places.", "r²SCAN": 2.07, "PBEsol": 1.53, "RPBE": 2.11}]}, {"quantity": "the mean barrier of the lowest single hop that was found from where it came to rest, in eV", "methods_and_checks": ["Plane-wave PAW DFT, on paths that a learned potential proposed, in cells of 100 to 120 atoms that learned potentials quenched. The other methods are single points on them, and PBEsol's and RPBE's are scaled to their own volumes. This missed its check. It rests on three loose measurements of Cu's activation energy, with a mark of 25% on average. The last probably includes the energy of solution, and our mean top over the element is 58% under it. We found no value that we could use for amorphous Ta–N, Ta–Si–N, Ti–Si–N, W–N or a carbide. In 32 scored cases in metallic glasses the same barrier was on average 53% off, and too low in all. So these single hops' barriers and rates shouldn't be taken for those of long-range diffusion. No solution energy was checked. Sites differ, so in nitrides and carbides a case's mean solution energy has a standard error of about 0.24 eV (34% of its typical size), and its mean barrier one of 0.23 eV (18%). In other hosts those are 0.16 eV (26%) and 0.18 eV (16%)."], "members": [{"member": "Li", "note": "Its record has doubts on 4 of 6 places.", "r²SCAN": 1.38, "PBEsol": 1.39, "RPBE": 1.25}, {"member": "Be", "note": "Its record has doubts on 2 of 6 places.", "r²SCAN": 0.91, "PBEsol": 0.92, "RPBE": 0.78}, {"member": "B", "note": "Its record has doubts on 3 of 6 places.", "r²SCAN": 1.14, "PBEsol": 1.07, "RPBE": 1.07}, {"member": "Na", "note": "Its record has doubts on 2 of 6 places.", "PBEsol": 2.22, "RPBE": 2.0}, {"member": "Mg", "note": "Its record has doubts on 2 of 6 places.", "PBEsol": 1.72}, {"member": "Al", "note": "In 2 of 6 places it took a host atom's site. Its record has doubts on 4 of 6 places.", "r²SCAN": 1.77, "PBEsol": 1.78}, {"member": "Si", "note": "In 1 of 6 places it took a host atom's site. Its record has doubts on 2 of 6 places.", "PBEsol": 1.43, "RPBE": 1.47}, {"member": "P", "note": "In 1 of 6 places it took a host atom's site. Its record has doubts on 3 of 6 places.", "PBEsol": 1.87, "RPBE": 1.67}, {"member": "K", "note": "4 of 6 places gave a value. In 1 of 6 places it took a host atom's site. Its record has doubts on 1 of 6 places.", "r²SCAN": 3.77, "PBEsol": 3.65, "RPBE": 3.42}, {"member": "Ti", "note": "In 1 of 6 places it took a host atom's site. Its record has doubts on 5 of 6 places."}, {"member": "V", "note": "Its record has doubts on 1 of 6 places.", "r²SCAN": 1.11, "PBEsol": 1.19}, {"member": "Cr"}, {"member": "Mn"}, {"member": "Fe"}, {"member": "Co"}, {"member": "Ni"}, {"member": "Cu", "note": "Its record has doubts on 2 of 6 places.", "r²SCAN": 1.11, "PBEsol": 1.11}, {"member": "Zn", "note": "In 1 of 6 places it took a host atom's site.", "r²SCAN": 1.47, "PBEsol": 1.48}, {"member": "Ga", "note": "In 1 of 6 places it took a host atom's site. Its record has doubts on 1 of 6 places.", "r²SCAN": 1.11, "PBEsol": 1.05, "RPBE": 0.93}, {"member": "Ge", "note": "Its record has doubts on 1 of 6 places.", "PBEsol": 1.92, "RPBE": 1.64}, {"member": "Y", "note": "In 1 of 6 places it took a host atom's site. Its record has doubts on 4 of 6 places.", "r²SCAN": 2.58, "PBEsol": 2.55, "RPBE": 2.22}, {"member": "Zr", "note": "Its record has doubts on 2 of 6 places.", "r²SCAN": 2.48, "PBEsol": 2.34}, {"member": "Nb", "note": "In 2 of 6 places it took a host atom's site. Its record has doubts on 2 of 6 places.", "r²SCAN": 1.41, "PBEsol": 1.46, "RPBE": 1.3}, {"member": "Mo", "note": "In 2 of 6 places it took a host atom's site. Its record has doubts on 2 of 6 places.", "PBEsol": 1.46, "RPBE": 1.27}, {"member": "Ru", "note": "Its record has doubts on 1 of 6 places.", "PBEsol": 1.72, "RPBE": 1.66}, {"member": "Rh", "note": "In 1 of 6 places it took a host atom's site. Its record has doubts on 3 of 6 places.", "PBEsol": 1.58, "RPBE": 1.49}, {"member": "Pd", "note": "Its record has doubts on 3 of 6 places.", "PBEsol": 1.91, "RPBE": 1.72}, {"member": "Ag", "note": "Its record has doubts on 3 of 6 places.", "r²SCAN": 1.72, "PBEsol": 1.59, "RPBE": 1.58}, {"member": "In", "note": "In 1 of 6 places it took a host atom's site. Its record has doubts on 3 of 6 places.", "r²SCAN": 2.75, "PBEsol": 2.72, "RPBE": 2.53}, {"member": "Sn", "note": "In 1 of 6 places it took a host atom's site. Its record has doubts on 4 of 6 places.", "r²SCAN": 3.02, "PBEsol": 2.86, "RPBE": 2.79}, {"member": "Sb", "note": "Its record has doubts on 2 of 6 places.", "r²SCAN": 2.62, "PBEsol": 2.69, "RPBE": 2.39}, {"member": "La", "note": "4 of 6 places gave a value. In 2 of 6 places it took a host atom's site. Its record has doubts on 2 of 6 places.", "r²SCAN": 3.36, "PBEsol": 3.35, "RPBE": 3.15}, {"member": "Hf", "note": "In 1 of 6 places it took a host atom's site. Its record has doubts on 1 of 6 places.", "r²SCAN": 2.26, "PBEsol": 2.34, "RPBE": 1.94}, {"member": "Ta", "note": "In 2 of 6 places it took a host atom's site. Its record has doubts on 4 of 6 places.", "r²SCAN": 1.8, "PBEsol": 1.77, "RPBE": 1.64}, {"member": "W", "note": "In 1 of 6 places it took a host atom's site. Its record has doubts on 1 of 6 places.", "r²SCAN": 1.53, "PBEsol": 1.48, "RPBE": 1.44}, {"member": "Re", "note": "Its record has doubts on 2 of 6 places.", "r²SCAN": 1.93, "RPBE": 1.78}, {"member": "Ir", "note": "Its record has doubts on 3 of 6 places.", "r²SCAN": 1.8, "PBEsol": 1.69, "RPBE": 1.66}, {"member": "Pt", "note": "In 1 of 6 places it took a host atom's site. Its record has doubts on 2 of 6 places.", "PBEsol": 2.08, "RPBE": 1.96}, {"member": "Au", "note": "In 2 of 6 places it took a host atom's site. Its record has doubts on 3 of 6 places.", "PBEsol": 2.15, "RPBE": 2.06}, {"member": "Bi", "note": "In 1 of 6 places it took a host atom's site. Its record has doubts on 2 of 6 places.", "r²SCAN": 3.24, "PBEsol": 3.41, "RPBE": 2.99}]}, {"quantity": "the mean energy at that hop's top, against the guest's element, in eV", "methods_and_checks": ["Plane-wave PAW DFT, on paths that a learned potential proposed, in cells of 100 to 120 atoms that learned potentials quenched. The other methods are single points on them, and PBEsol's and RPBE's are scaled to their own volumes. This missed its check. It rests on three loose measurements of Cu's activation energy, with a mark of 25% on average. The last probably includes the energy of solution, and our mean top over the element is 58% under it. We found no value that we could use for amorphous Ta–N, Ta–Si–N, Ti–Si–N, W–N or a carbide. In 32 scored cases in metallic glasses the same barrier was on average 53% off, and too low in all. So these single hops' barriers and rates shouldn't be taken for those of long-range diffusion. No solution energy was checked. Sites differ, so in nitrides and carbides a case's mean solution energy has a standard error of about 0.24 eV (34% of its typical size), and its mean barrier one of 0.23 eV (18%). In other hosts those are 0.16 eV (26%) and 0.18 eV (16%)."]}]}